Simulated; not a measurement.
{"formula": "Tl3VS4", "space_group": "I-43m", "property": "an insulator's quasiparticle gap, as photoemission measures it", "method": {"name": "G₀W₀, starting from the crystal as relaxed in r²SCAN+rVV10", "program": "dft", "settings": {"start": "PBE"}, "as_run": ["G₀W₀ from PBE, by the DFT code, on the structure that r²SCAN+rVV10 relaxed in the DFT code, with the screening's full dependence on frequency and without spin–orbit coupling or phonons."], "by_quantity": ["band gap, least direct gap: G₀W₀ from PBE"], "in_general": "One step of many-body perturbation theory corrects a starting functional's band edges for screened exchange and correlation. Excitons, phonons and spin–orbit coupling, which usually lower absorption edges, are left out. Started from r²SCAN it averaged 0.1 eV above 24 simple solids' measured gaps, and started from HSE06 0.3, scattering by 0.2. Those tests extrapolated the basis, where this calculation takes the DFT code's correction for it, and their errors needn't hold where compact d or f levels form a band edge. The DFT code calculates the quasiparticle levels. Our own scripts extrapolate them in k-points, apply the DFT code's correction for the incomplete basis, interpolate the corrections onto the crystal's denser bands, and for heavy atoms may estimate spin–orbit coupling from its effect in r²SCAN.", "caveats": ["One step of GW depends on its start. From PBE it usually leaves gaps too narrow, most with shallow filled d levels, or where it more than doubles PBE's gap."]}, "notes": ["G₀W₀ from PBE, by the DFT code, on the structure that r²SCAN+rVV10 relaxed in the DFT code, with the screening's full dependence on frequency and without spin–orbit coupling or phonons."], "caution": "Some of these results are doubtful; see the notes after them.", "values": {"band_gap_by_G₀W₀_from_PBE_in_eV": 2.78, "least_direct_gap_by_G₀W₀_from_PBE_in_eV": 2.78, "excess_of_the_least_direct_gap_over_the_band_gap_by_G₀W₀_from_PBE_in_eV": 0}, "structure": {"cell": {"a": 7.503}, "sites": [["Tl", "6b", 0, 0.5, 0.5], ["V", "2a", 0, 0, 0], ["S", "8c", 0.1657, 0.1657, 0.1657]], "relaxed_in": "r²SCAN+rVV10", "starting_structure": "a measured one from the Crystallography Open Database"}, "notes_on_the_results": {"notes": ["Band gap by G₀W₀: 2.78 eV, direct, at N. Other k-points, in another valley or along a flat band, lie so near an edge in energy that whether the gap is direct is too close to tell. Taken at face value, the valence band is 0.01 eV lower at a point near k = (0.86, 0, 0) than at N. Here k is in the reciprocal axes of the conventional cell.", "In PBE, G₀W₀'s two edge states lie 1.92 eV apart. With bare exact exchange in place of PBE's exchange and correlation they would lie 10.3 eV apart, so screening takes back 7.5 eV. The quasiparticles' weights Z are 0.73 at the top and 0.68 at the bottom.", "Convergence: 32 k-points, with the screening and the empty bands cut off at 100 eV, give an unconverged 3.19 eV between the final edge states. Extrapolating the mesh, from 16 and 32 points, changes that by +0.02 eV. The DFT code's own correction for the incomplete basis, taken from two further runs on that finer mesh, one without it and one with it and with the program's own choice of bands and screening cutoff, changes those states' separation by −0.42 eV. The numerical error is about ±0.25 eV, mostly from the basis. That error's share from the basis isn't measured for this crystal, but is taken as 40% of the correction, and at least 0.25 eV.", "The compact d levels of V converge very slowly with the basis in GW, so where they form a band edge, the gap rests on the DFT code's correction for that basis, and may be off by a few tenths of an eV. But its accuracy isn't established for V, where the error may be larger. Spin–orbit coupling narrows r²SCAN's gap by 0.02 eV."], "on_the_method": {"caveats": ["The compact d levels of V converge very slowly with the basis in GW, so where they form a band edge, the gap rests on the DFT code's correction for that basis, and may be off by a few tenths of an eV. But its accuracy isn't established for V, where the error may be larger.", "The numerical error is about ±0.25 eV, mostly from the basis. That error's share from the basis isn't measured for this crystal, but is taken as 40% of the correction, and at least 0.25 eV."], "uncertainty_of_the_calculation": {"band gap": "0.25 eV"}}}, "run_times": {"this_calculation": ["G₀W₀@PBE quasiparticle energies with their ground state, 2 runs (8 atoms, 518 bands, 100 eV screening cutoff): 67 s (16 k-points) and 2.5 min (32 k-points) on 4 vCPUs (AMD EPYC).", "G₀W₀@PBE quasiparticle energies without the basis correction, with their ground state (8 atoms, 32 k-points, 518 bands, 100 eV screening cutoff): 85 s on 4 vCPUs (Intel Xeon).", "G₀W₀@PBE quasiparticle energies with the basis correction, with their ground state (8 atoms, 32 k-points, 311 bands, 101 eV screening cutoff): 85 s on 4 vCPUs (Intel Xeon).", "r²SCAN+rVV10 single point with band energies (8 atoms, 4×4×4 k-mesh, bands at 3 k-points): 4 s on 4 vCPUs (AMD EPYC).", "r²SCAN single point, 2 runs (8 atoms): 3 s (4×4×4 k-mesh) and 6 s (6×6×6 k-mesh) on 4 vCPUs (AMD EPYC).", "r²SCAN single point with band energies, 2 runs (8 atoms, 4×4×4 k-mesh): 5 s (bands at 16 k-points) and 6 s (bands at 32 k-points) on 4 vCPUs (AMD EPYC).", "r²SCAN+SOC single point with band energies (8 atoms, 4×4×4 k-mesh, with a search for the band edges over many further k-points): 6 s on 16 vCPUs (AMD EPYC).", "Together these used 29 vCPU-minutes."]}}